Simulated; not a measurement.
{"material": "A free film of polar orthorhombic (Pca2₁) Hf0.5Zr0.5O2 with (010) faces, 6 layers of cations thick, at its crystal's own lattice, with 2 × (H2O taken up) on each face of the cell", "series": ["A free film of polar orthorhombic (Pca2₁) Hf0.5Zr0.5O2 with (010) faces, 6 layers of cations thick, at its crystal's own lattice, with both faces ended alike. What changes is the ending.", "A free film of a compound in the phase polar orthorhombic (Pca2₁) with (010) faces, 6 layers of cations thick, at its crystal's own lattice, with 2 × (H2O taken up) on each face of the cell. What changes is the compound.", "A free film of Hf0.5Zr0.5O2 with faces that come from the fluorite cube's {100}, 6 layers of cations thick, at its crystal's own lattice, with 2 × (H2O taken up) on each face of the cell. What changes is the phase and its face.", "A free film of polar orthorhombic (Pca2₁) Hf0.5Zr0.5O2 with (010) faces, 6 layers of cations thick, at its crystal's own lattice, with n × (H2O taken up) on each face of the cell. What changes is the number n.", "A free film of polar orthorhombic (Pca2₁) Hf0.5Zr0.5O2 with (010) faces, at its crystal's own lattice, with 2 × (H2O taken up) on each face of the cell. What changes is the thickness."], "method": "Plane-wave PAW DFT in VASP 6.6.1, with static nuclei and a 600 eV cutoff, on a neutral periodic film of Zr6Hf6O28H8 with 14 Å of vacuum and a dipole correction. It was cut from the crystal's r²SCAN+rVV10 structure (indexed on a cell of 5.248, 5.039 and 5.061 Å at 90.0°, 90.2° and 90.0°), with a face of 5.061 × 5.248 Å at 90.2°. Hf and Zr fill alternate planes, which cross the film. Energies are on a 2×2 k-mesh that is shifted off Γ. Levels are on a 2×2 one with Γ, which can miss a band's edge, and so are HSE06's energies, as differences from r²SCAN+rVV10's. One-shot HSE06 is HSE06's energy and levels on r²SCAN+rVV10's orbitals, without self-consistency. There is no vibrational energy, substrate or electrode. The learned potential PET-MAD, with an electrostatic term of ours, relaxed 552 arrangements of a face on 1 cut of the crystal, with the inside held, and then 48 whole films. It also relaxed 11 starts made from the forms that like films take at another thickness or strain, in a smaller cell or in a like compound, or from its own with Hf and Zr exchanged. This film comes from such a start. With steps from PET-MAD, r²SCAN+rVV10 relaxed 6 structures, and this is the lowest that keeps the phase. The others ended +0.06, +0.06, +0.12, +0.14 and +0.16 eV from it. No larger cell was searched, and no other phase unless this film or a like one fell into it. Every atom was free, with no symmetry. The other functionals' values are single points on that structure and on its crystal's. By our own marks, a film keeps its phase if at most a twentieth of its middle layers' bonds break, as few are new, and as vectors they lie within 0.35 Å of the crystal's on average. A bond that moves by over 1.2 Å counts as broken.", "known_errors": ["r²SCAN+rVV10's adsorption energies of water, with no vibrations, against 10 heats measured on oxides' powders: 39% off on average (our mark is 25%), and 10 are too large in size; the changes between them are 59% off (mark 50%), and 26 of 33 go the right way. This missed our marks.", "r²SCAN+rVV10's adsorption energies of water and ammonia, with no vibrations, against 6 from thermal desorption off single faces of TiO2 and MgO: 24% off on average (our mark is 25%), and 5 are too large in size; the changes between them are 40% off (mark 50%), and 6 of 6 go the right way. This met our marks.", "r²SCAN+rVV10's surface energies with water, against 7 measured on powders: 62% off on average (our mark is 25%), and 0 are too large in size; the changes between them are 92% off (mark 50%), and 13 of 17 go the right way. This missed our marks.", "The crystals' ionisation energies in HSE06, one-shot or self-consistent, against 9 from photoemission on oxides and GaN: 7% off on average (our mark is 10%), and 3 are too large in size; the changes between them are 71% off (mark 50%), and 24 of 27 go the right way. This missed our marks.", "A search with twice the effort, from another seed, found a lower form, by over 0.02 J/m², in 3 of 34 films with an ending or moved ions that keep their phase. The largest gain was 0.09 J/m², or 8% of their mean surface energy.", "The records give the forms so found, but a film with no such start may have missed as much.", "With hydrogen on the faces, the levels depend on which of several nearly tied arrangements is lowest. In 33 of our first 94 watered films with several forms, those within 0.1 eV of each other differed by over 0.5 eV in the vacuum's step, and by up to 1.9 eV, or 30% of an ionisation energy.", "In PBEsol, Quantum ESPRESSO's energies for each area differ from VASP's by 1.1% on average, in 82 of our bare films.", "On average over the 306 of our bare Hf0.5Zr0.5O2 films that had both, one-shot HSE06 differs from self-consistent HSE06 by 0.2% in the energy for each area, +0.05 eV (+0.6%) in the ionisation energy and +0.13 eV (+2.4%) in the gap."], "doubts": ["Some of these results are doubtful; see the notes after them."], "thickness_at_the_crystal's_density_nm": 1.51, "r²SCAN+rVV10_phase": "Of the 40 bonds that its middle has as cut, it has broken 0, and it has made 0 new. As vectors they lie 0.03 Å from the crystal's. The coordination there is 6.8. So it keeps its phase.", "energies": {"about": "The film's energy over that of its crystal and the gases, for the area of its two faces, so it's their mean. The cell takes up 4 H2O, as free molecules at 0 K.", "surface_energy_J_per_m2": {"r²SCAN+rVV10": -0.132, "r²SCAN": -0.173, "PBEsol": -0.187, "LDA": -0.476, "one-shot HSE06": -0.06, "HSE06": -0.064}, "the_compound's_usual_phase": "monoclinic (P2₁/c)", "the_film's_energy_over_that_phase's_crystal_and_the_gases_meV_per_cation": {"r²SCAN+rVV10": 2.1, "r²SCAN": 6.9, "PBEsol": 3.6, "LDA": -88.3, "one-shot HSE06": 49.6, "HSE06": 48.8}, "its_own_crystal's_part_of_that_meV_per_cation": {"r²SCAN+rVV10": 38.7, "r²SCAN": 54.6, "PBEsol": 55.2, "LDA": 43.3, "one-shot HSE06": 66.1, "HSE06": 66.5}, "coverage": "7.53 × (H2O taken up) per nm²", "energy_of_the_change_from_the_bare_film_eV": {"for": "each (H2O taken up)", "r²SCAN+rVV10": -1.935, "r²SCAN": -1.769, "PBEsol": -1.651, "LDA": -2.073, "one-shot HSE06": -1.569, "HSE06": -1.569, "methods_agree_on_the_sign": "yes"}}, "r²SCAN+rVV10_stress": {"about": "The film's stress beyond its crystal's, as the mean of its two faces. It's positive where a face would shrink, and x is along the cell's first axis.", "surface_stress_N_per_m": {"xx": -1.16, "yy": -1.62, "xy": -0.13}}, "r²SCAN+rVV10_polarisation": {"cations'_mean_shift_against_the_anions_along_x_y_and_the_normal_A": {"in_the_crystal": [-0.288, 0.015, 0.0], "in_the_film's_middle": [-0.301, 0.014, 0.0]}, "about_that_shift": "The film's is the crystal's, plus the mean change in each middle cation's offset from the centre of the 8 anions that are its nearest in the unstrained crystal.", "that_shift_in_the_middle_along_the_crystal's_as_percent_of_it": 105}, "levels_eV": {"the_top's_vacuum_over_the_bottom's": {"r²SCAN+rVV10": 0.0, "r²SCAN": 0.0, "PBEsol": 0.0, "LDA": 0.0, "HSE06": 0.0}, "about_the_edges": "Against the vacuum beside each face. The film's own edges are its last filled and first empty levels, wherever in the film they lie. The crystal's edges are those of the bulk, placed by the mean potential at the middle layers' cations, so they leave out surface states and confinement.", "the_film's_own_edges": {"r²SCAN+rVV10": {"top": {"ionisation_energy": 7.23, "electron_affinity": 2.65}, "bottom": {"ionisation_energy": 7.23, "electron_affinity": 2.65}, "gap": 4.58}, "one-shot HSE06": {"top": {"ionisation_energy": 8.05, "electron_affinity": 2.18}, "bottom": {"ionisation_energy": 8.05, "electron_affinity": 2.18}, "gap": 5.87}, "HSE06": {"top": {"ionisation_energy": 8.07, "electron_affinity": 2.3}, "bottom": {"ionisation_energy": 8.07, "electron_affinity": 2.3}, "gap": 5.77}}, "the_crystal's_edges": {"r²SCAN+rVV10": {"top": {"ionisation_energy": 7.22, "electron_affinity": 2.64}, "bottom": {"ionisation_energy": 7.22, "electron_affinity": 2.65}, "gap": 4.57}, "one-shot HSE06": {"top": {"ionisation_energy": 7.97, "electron_affinity": 2.17}, "bottom": {"ionisation_energy": 7.97, "electron_affinity": 2.18}, "gap": 5.8}, "HSE06": {"top": {"ionisation_energy": 8.01, "electron_affinity": 2.3}, "bottom": {"ionisation_energy": 8.01, "electron_affinity": 2.3}, "gap": 5.71}}, "change_in_the_crystal's_ionisation_energy_from_the_bare_film_as_the_faces'_mean": {"r²SCAN+rVV10": -0.5, "one-shot HSE06": -0.51, "HSE06": -0.46, "methods_agree_on_the_sign": "yes"}}, "r²SCAN+rVV10_structure": {"about": "Coordinations are Hoppe's effective ones, with their weighted bond lengths. An anion's charge is Bader's, with its hydrogens'. A face's anions are those down to 1.2 Å under its outer layer of cations.", "space_group_within_0.05_A": "Pc", "its_cut_leaves_two_like_faces": true, "the_crystal": {"coordination": 6.8, "bond_A": 2.139, "bader_charge_e": 2.67, "anions": ["4 O on 3 cations at 2.11 Å, -1.33 e", "4 O on 4 cations at 2.18 Å, -1.34 e"]}, "layers_of_cations_from_the_top": {"coordination": [6.8, 6.8, 6.8, 6.8, 6.8, 6.8], "bond_A": [2.129, 2.141, 2.141, 2.141, 2.141, 2.129], "bader_charge_e": [2.68, 2.67, 2.67, 2.67, 2.67, 2.68]}, "spacings_between_them_A": [2.311, 2.695, 2.335, 2.695, 2.311], "their_changes_from_the_crystal's_percent": [-1.4, 0.0, -0.4, 0.0, -1.4], "each_face's_anions_and_any_foreign_ones_inside": {"top": ["2 O on 4 cations at 2.17 Å, -1.34 e", "2 OH on 1 cation at 2.00 Å, -0.66 e", "2 OH on 2 cations at 2.16 Å, -0.68 e"], "bottom": ["2 O on 4 cations at 2.17 Å, -1.34 e", "2 OH on 1 cation at 2.00 Å, -0.66 e", "2 OH on 2 cations at 2.16 Å, -0.68 e"]}, "cell_A": [[5.061, 0.0, 0.0], [-0.019, 5.248, 0.0], [0.0, 0.0, 30.5]], "fractional_positions": {"H": "0.9623 0.1965 0.7702; 0.4549 0.3079 0.7699; 0.3260 0.9102 0.7618; 0.8266 0.5801 0.7607; 0.8262 0.0801 0.2393; 0.3257 0.4100 0.2382; 0.4545 0.8077 0.2301; 0.9619 0.6964 0.2298", "O": "0.7895 0.1252 0.7626; 0.2853 0.3798 0.7615; 0.3526 0.8807 0.7310; 0.8550 0.6203 0.7303; 0.4952 0.2688 0.6719; 0.9985 0.2402 0.6718; 0.9935 0.7615 0.6576; 0.4901 0.7478 0.6574; 0.6173 0.1272 0.5956; 0.1197 0.3714 0.5947; 0.1204 0.8709 0.5703; 0.6176 0.6276 0.5694; 0.4979 0.2680 0.5069; 0.0013 0.2398 0.5068; 0.0013 0.7398 0.4932; 0.4979 0.7680 0.4931; 0.6174 0.1276 0.4306; 0.1202 0.3709 0.4297; 0.1194 0.8713 0.4053; 0.6170 0.6272 0.4044; 0.4897 0.2477 0.3426; 0.9932 0.2614 0.3424; 0.9981 0.7401 0.3282; 0.4949 0.7688 0.3281; 0.8546 0.1202 0.2697; 0.3523 0.3806 0.2690; 0.2850 0.8797 0.2385; 0.7890 0.6250 0.2374", "Zr": "0.7406 0.9774 0.7028; 0.7473 0.4736 0.6265; 0.7497 0.9720 0.5385; 0.7496 0.4720 0.4615; 0.7470 0.9735 0.3735; 0.7402 0.4773 0.2972", "Hf": "0.2384 0.5317 0.7020; 0.2479 0.0358 0.6268; 0.2496 0.5365 0.5381; 0.2495 0.0365 0.4619; 0.2477 0.5357 0.3732; 0.2381 0.0316 0.2980"}}, "notes_on_the_results": {"doubts": ["The bare film that its change counts from is only metastable, 0.40 J/m² over one that has left the phase, in r²SCAN+rVV10."]}, "run_times": ["a crystal's r²SCAN+rVV10 relaxation in VASP, with steps from PET-MAD, 2 runs (12 atoms): 255 to 281 s each on 16 vCPUs (AMD EPYC, Intel Xeon).", "a search of the faces with the learned potential PET-MAD, 5 runs (36 to 48 atoms): 166 to 352 s each on 16 vCPUs (AMD EPYC, Intel Xeon).", "a film's r²SCAN+rVV10 relaxation in VASP, with steps from PET-MAD, 11 runs (36 to 48 atoms): 231 to 1,579 s each on 16 vCPUs (AMD EPYC, Intel Xeon).", "relaxations with the learned potential PET-MAD, 12 runs (36 to 48 atoms): 28 to 117 s each on 8 vCPUs (AMD EPYC, Intel Xeon).", "a film's single points in VASP, in r²SCAN+rVV10, r²SCAN, PBEsol and the LDA, with Bader's charges by critic2, 2 runs (36 to 48 atoms): 504 to 622 s each on 16 vCPUs (Intel Xeon).", "a film's one-shot HSE06 single point in VASP, after one in r²SCAN+rVV10, 2 runs (36 to 48 atoms): 392 to 461 s each on 16 vCPUs (AMD EPYC).", "a film's HSE06 single point in VASP, after one in r²SCAN+rVV10, 2 runs (36 to 48 atoms): 1,589 to 2,355 s each on 32 vCPUs (AMD EPYC).", "a crystal's single points in VASP, in r²SCAN+rVV10, r²SCAN, PBEsol and the LDA, with Bader's charges by critic2 (12 atoms): 218 s on 8 vCPUs (AMD EPYC).", "a crystal's one-shot HSE06 single point in VASP, after one in r²SCAN+rVV10, 3 runs (12 atoms): 122 to 210 s each on 8 vCPUs (AMD EPYC).", "a crystal's HSE06 single point in VASP, after one in r²SCAN+rVV10 (12 atoms): 890 s on 16 vCPUs (AMD EPYC).", "a crystal's single points in VASP, in r²SCAN+rVV10, r²SCAN, PBEsol and the LDA, with Bader's charges by critic2, 2 runs (12 atoms): 169 to 322 s each on 16 vCPUs (AMD EPYC).", "a crystal's HSE06 single point in VASP, after one in r²SCAN+rVV10, 2 runs (12 atoms): 929 to 1,161 s each on 32 vCPUs (AMD EPYC).", "a molecule's r²SCAN+rVV10 relaxation in VASP, and its single points in the other functionals (3 atoms): 457 s on 16 vCPUs (AMD EPYC)."]}